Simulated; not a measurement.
{"formula": "MgV2O4", "space_group": "P1", "property": "orbital make-up of the electronic states", "method": {"name": "r²SCAN+U (U = 1 eV on V), with Löwdin's projections of the states", "program": "our DFT code", "known_error": "In our tests on eleven compounds of Cr to Ni, VASP's U, which acts on other orbitals than our DFT code's, gave the d states 1 to 9 points more of the valence edge, in one made the lowest empty state another band's, and moved the d states' centre up by up to 0.4 eV and the anion's p down by up to 0.6 in the five where those were compared, while another choice of orbitals often changes a share by 10 to 60% of itself."}, "notes": ["Our DFT code projects the states on free atoms' orbitals, made orthogonal by Löwdin's method, and our own script averages over energy, so counts and shares are approximate.", "A shell's centre is the mean energy of the middle 80% of its filled states, over all its element's atoms, and its marks are the means around their 10% and 90% points. Its count includes its share of the bonds, so a formally empty shell has one too.", "What a shell has below the lowest energy that is counted, as in the 2s bands of N, O and F, is left out, so its count can be short.", "Energies are from the valence-band top, and states are counted down to −12 eV. A shell may have gaps between its marks, so its centre is a mean and needn't be a level. Weight in a distant band can pull a mark far out, and the centre too.", "The U lowers the filled states of the shell that it acts on and raises the empty ones, so these figures depend on its size.", "The shares of the highest filled and the lowest empty state are means over any states that are degenerate with them. Those within 0.3 eV can differ, since a flatter band nearby can outweigh that state.", "The rest of the states lies in shells that aren't named, such as most elements' outer s, or in no orbital, as between the atoms. Most metals' empty p shells aren't projected on, so their neighbours' counts and shares take in part of that weight.", "The remaining notes are on the crystal's structure and ground state.", "In our tests on oxides, the gap in r²SCAN with a U missed measured ones by 0.5 eV on average, and was about as often too wide as too narrow.", "r²SCAN+U can choose the wrong magnetic order, or give one to a crystal that really has none.", "With a U, an order of the d orbitals can distort a crystal far more than it really does."], "caution": "The crystal's structure or ground state is in some doubt; see the notes after the results.", "values": {"filled_shells": {"V 3d": {"electrons_per_atom": 3.1, "centre_eV": -2.59, "lower_mark_eV": -6.0, "upper_mark_eV": -0.3}, "O 2p": {"electrons_per_atom": 5.2, "centre_eV": -4.56, "lower_mark_eV": -6.2, "upper_mark_eV": -2.9}}, "shares_within_0.3_eV_of_the_valence_band_top_percent": {"V 3d": 75, "O 2p": 23, "the rest": 2}, "shares_within_0.3_eV_of_the_conduction_band_bottom_percent": {"V 3d": 87, "O 2p": 10, "the rest": 2}, "shares_of_the_highest_filled_state_percent": {"V 3d": 71, "O 2p": 27, "the rest": 2}, "shares_of_the_lowest_empty_state_percent": {"V 3d": 88, "O 2p": 10, "the rest": 2}, "other_spins_edge_below_the_valence_band_top_eV": 0.1, "other_spins_edge_above_the_conduction_band_bottom_eV": 0.02, "top_and_bottom_have_opposite_spins": true}, "structure": {"cell": {"a": 5.937, "b": 5.945, "c": 19.711, "alpha": 89.86, "beta": 81.68, "gamma": 60.37}, "sites": [["Mg", "1a", 0, 0, 0], ["Mg", "1a", 0.0033, 0.4964, 0.499], ["Mg", "1a", 0.0691, 0.213, 0.655], ["Mg", "1a", 0.2512, 0.1223, 0.3746], ["Mg", "1a", 0.5, 0.7487, 0.2492], ["Mg", "1a", 0.5031, 0.2476, 0.7499], ["Mg", "1a", 0.5666, 0.9632, 0.9061], ["Mg", "1a", 0.7505, 0.3744, 0.124], ["V", "1a", 0.0037, 0.5004, 0.9994], ["V", "1a", 0.0639, 0.7126, 0.1574], ["V", "1a", 0.25, 0.6284, 0.8766], ["V", "1a", 0.436, 0.0356, 0.0916], ["V", "1a", 0.4378, 0.537, 0.5945], ["V", "1a", 0.4981, 0.0023, 0.4995], ["V", "1a", 0.4984, 0.2494, 0.2492], ["V", "1a", 0.4979, 0.4997, 0.9993], ["V", "1a", 0.5048, 0.7543, 0.7499], ["V", "1a", 0.5651, 0.4639, 0.4062], ["V", "1a", 0.7519, 0.8762, 0.627], ["V", "1a", 0.9345, 0.786, 0.3422], ["V", "1a", 0.9366, 0.2881, 0.8438], ["V", "1a", 0.9978, 0.7527, 0.7495], ["V", "1a", 0.9994, 0.0017, 0.4999], ["V", "1a", 0.9996, 0.2483, 0.2495], ["O", "1a", 0.1048, 0.7048, 0.5614], ["O", "1a", 0.1074, 0.2032, 0.0592], ["O", "1a", 0.1253, 0.6804, 0.0588], ["O", "1a", 0.1277, 0.9516, 0.3085], ["O", "1a", 0.1293, 0.4234, 0.31], ["O", "1a", 0.129, 0.9277, 0.8103], ["O", "1a", 0.1329, 0.4563, 0.8107], ["O", "1a", 0.136, 0.1755, 0.5539], ["O", "1a", 0.3658, 0.791, 0.9393], ["O", "1a", 0.368, 0.3335, 0.9396], ["O", "1a", 0.3681, 0.8227, 0.4393], ["O", "1a", 0.3715, 0.0671, 0.1914], ["O", "1a", 0.3721, 0.296, 0.4404], ["O", "1a", 0.3766, 0.5686, 0.6926], ["O", "1a", 0.3916, 0.543, 0.1901], ["O", "1a", 0.4062, 0.0396, 0.6883], ["O", "1a", 0.6031, 0.4557, 0.8116], ["O", "1a", 0.6072, 0.9533, 0.3092], ["O", "1a", 0.6273, 0.4298, 0.3076], ["O", "1a", 0.629, 0.6744, 0.0589], ["O", "1a", 0.6291, 0.929, 0.8053], ["O", "1a", 0.6295, 0.2013, 0.0581], ["O", "1a", 0.6321, 0.1758, 0.5618], ["O", "1a", 0.6338, 0.706, 0.561], ["O", "1a", 0.8679, 0.0759, 0.1897], ["O", "1a", 0.8675, 0.8192, 0.4425], ["O", "1a", 0.8693, 0.0406, 0.6889], ["O", "1a", 0.87, 0.5453, 0.1909], ["O", "1a", 0.8717, 0.5808, 0.6899], ["O", "1a", 0.8747, 0.3197, 0.9417], ["O", "1a", 0.8912, 0.2933, 0.4399], ["O", "1a", 0.9066, 0.7893, 0.9385]], "relaxed_in": "r²SCAN+U (U = 1 eV on V)", "starting_structure": "a calculated one from the Alexandria database"}, "ground_state": {"method": "r²SCAN+U", "program": "our DFT code", "energy_above_hull_meV_per_atom": 52, "magnetic_order": "ferrimagnetic", "kind_of_order_is_decided_in_this_method": false}, "notes_on_the_results": {"notes": ["The remaining notes are on the crystal's structure and ground state.", "The crystal's relaxation began in space group Cm with 56 atoms in the primitive cell, and didn't keep that symmetry.", "The crystal lies 52 meV per atom above another structure of this formula, one from the Materials Project in space group I4_1/a.", "The magnetic order is undecided, since the lowest states are too close to rank with confidence.", "The electrons with a U may settle in several states, and this is the lowest that a search found in this cell."]}, "run_times": {"this_property": ["Our DFT code, r²SCAN+U single point with density of states (56 atoms, 75 k-points, 363-point k-mesh for the density of states, spin-polarised): 56 min on 16 vCPUs (Intel Xeon)."]}}